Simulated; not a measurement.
{"formula": "ZnCrP2O7", "space_group": "P-1", "property": "relaxed structure and formation energy", "method": {"name": "r²SCAN+U (U = 1 eV on Cr)", "program": "dft", "known_error": "On oxides and halides with a U in our tests, it missed measured formation enthalpies by 0.03 eV per atom and volumes by 1% on average. Its competing phases and elements may have used any of our builds. Put on one zero, their energies agreed within 0.13 meV per atom in nine of ten, but about one magnetic run in fifty ended in another state."}, "notes": ["A learned potential took the relaxation's first steps, and DFT finished it. No distortion of lower symmetry was looked for, except any that an order of spins or orbitals brings, so the crystal may be unstable against one.", "The hull is built from a list of measured and predicted phases of these elements, in the same method. Most of those were relaxed by a learned potential and then loosely by DFT, which in a few left the potential's cell as it was.", "The energies of the metals with a U, and of O₂, F₂ and Cl₂, each have a shift that is fitted to measured formation enthalpies.", "A label such as P1 counts that element's sites, in the structure's order.", "The formation energy is relative to hcp Zn, Cr's fitted energy, black P (measured enthalpies usually start from red P or else from white P, which lies higher) and O₂'s fitted energy.", "In our tests on oxides, the gap in r²SCAN with a U missed measured ones by 0.5 eV on average, and was about as often too wide as too narrow.", "r²SCAN+U can choose the wrong magnetic order, or give one to a crystal that really has none."], "caution": "Some of these results are doubtful; see the notes after them.", "values": {"formation_energy_eV_per_atom": -2.294, "energy_above_hull_meV_per_atom": 40, "band_gap_eV": 2.33, "gap_is_direct": false, "least_direct_gap_eV": 2.42, "density_g_per_cm3": 3.77, "volume_Å3_per_atom": 11.65, "magnetic_order": "antiferromagnetic", "kind_of_order_is_decided_in_this_method": true, "net_moment_μB_per_formula_unit": 0.0, "dimensions_of_bonding": 3, "is_polar": false, "nearest_neighbours_Å": {"P–O": 1.5, "Zn–O": 1.97, "Cr–O": 1.98}, "neighbours": {"Zn": "5 O at 1.97 to 2.14 Å [distorted ZnO₅ trigonal bipyramid]", "Cr": "5 O (4 at 1.98 to 2.07 and 1 at 2.45 Å) [distorted CrO₅ square pyramid]", "P1 and P2": "4 O at 1.50 to 1.63 Å", "O1 and O3": "1 P at 1.53 to 1.54 Å, 1 Cr at 2.01 to 2.07 Å and 1 Zn at 2.11 to 2.14 Å", "O2": "1 P at 1.53 Å and 2 Zn at 2.04 and 2.07 Å", "O4": "2 P at 1.58 and 1.63 Å (139° apart)", "O5": "1 P at 1.51 Å and 2 Cr at 1.98 and 2.45 Å", "O6": "1 P at 1.50 Å and 1 Cr at 2.01 Å (P–O–Cr 138°)", "O7": "1 P at 1.52 Å and 1 Zn at 1.97 Å (P–O–Zn 138°)"}, "shortest_distances_of_other_pairs_Å": {"Zn–Zn": 3.17, "Zn–Cr": 3.17, "Cr–Cr": 3.32}, "lowest_mixture_of_other_formulas": [{"formula": "CrPO4", "space_group": "Imma", "share_of_atoms": 0.545, "formation_energy_eV_per_atom": -2.47, "structure_is_from": "the Materials Project"}, {"formula": "Zn2P2O7", "space_group": "Pbcm", "share_of_atoms": 0.333, "formation_energy_eV_per_atom": -2.282, "structure_is_from": "the Materials Project"}, {"formula": "Zn3(PO4)2", "space_group": "C2/c", "share_of_atoms": 0.099, "formation_energy_eV_per_atom": -2.224, "structure_is_from": "the Materials Project"}, {"formula": "ZnP2", "space_group": "P4_12_12", "share_of_atoms": 0.023, "formation_energy_eV_per_atom": -0.331, "structure_is_from": "the Materials Project"}], "energy_above_that_mixture_meV_per_atom": 40}, "structure": {"cell": {"a": 6.24, "b": 6.359, "c": 7.136, "alpha": 69.93, "beta": 75.1, "gamma": 81.16}, "sites": [["Zn", "2i", 0.0681, 0.212, 0.3058], ["Cr", "2i", 0.3265, 0.407, 0.7256], ["P", "2i", 0.1656, 0.7106, 0.2649], ["P", "2i", 0.3921, 0.8626, 0.8202], ["O", "2i", 0.0054, 0.5619, 0.2468], ["O", "2i", 0.048, 0.87, 0.3847], ["O", "2i", 0.2528, 0.718, 0.7684], ["O", "2i", 0.257, 0.8761, 0.0446], ["O", "2i", 0.3494, 0.562, 0.3565], ["O", "2i", 0.385, 0.1032, 0.6879], ["O", "2i", 0.3789, 0.2458, 0.1533]], "relaxed_in": "r²SCAN+U (U = 1 eV on Cr)", "before_relaxation": {"source": "a calculated one from the Materials Project", "space_group": "P-1", "cell": {"a": 6.374, "b": 6.447, "c": 7.271, "alpha": 70.21, "beta": 74.79, "gamma": 81.14}, "sites": [["Zn", "2i", 0.0812, 0.2116, 0.3134], ["Cr", "2i", 0.3186, 0.4061, 0.7203], ["P", "2i", 0.1714, 0.7132, 0.2634], ["P", "2i", 0.3821, 0.8611, 0.818], ["O", "2i", 0.0123, 0.5576, 0.2577], ["O", "2i", 0.0556, 0.8739, 0.3815], ["O", "2i", 0.2455, 0.714, 0.77], ["O", "2i", 0.2512, 0.8748, 0.0424], ["O", "2i", 0.3575, 0.5724, 0.3496], ["O", "2i", 0.3688, 0.0993, 0.6878], ["O", "2i", 0.3895, 0.2412, 0.1591]]}}, "notes_on_the_results": {"notes": ["Through its 5 O, Zn shares edges with 1 Zn and 1 Cr, and corners with 5 P. Through its 5 O, Cr shares edges with 1 Zn and 1 Cr, and corners with 5 P. Through its 4 O, P1 shares corners with 3 Zn, 3 Cr and 1 P (P–O–P 139°). Through its 4 O, P2 shares corners with 2 Zn, 2 Cr and 1 P (P–O–P 139°).", "Another structure of this formula, one from the Materials Project in space group P-1 too but with its atoms arranged differently, lies 12 meV per atom below the crystal. That structure has a formation energy of −2.307 eV per atom and 11.1 Å³ per atom, and is listed with 22 atoms in its primitive cell. On its own mesh of k-points, that structure's gap is 2.5 eV in r²SCAN+U (a full calculation may find another magnetic order, and a gap that differs by about 1 eV).", "The Zn₂P₂O₇ in the mixture lies 3 meV per atom below a measured form, which is in space group C2/c (COD 2310787).", "Occupations of the d shells' natural orbitals, out of 1 for each spin, with U = 1 eV on Cr: Cr, majority 0.99 × 2, 0.98, 0.94, 0.21 and minority 0.16, 0.06, 0.05, 0.04, 0.03.", "The electrons with a U may settle in several states, and this is the lowest that a search found in this cell.", "The band gap is indirect, from the zone-boundary point k = (0.5, 0.5, 0) to Γ. The least direct gap lies at Γ. Here k is in the reciprocal axes of the conventional cell."]}, "run_times": {"relaxation_and_ground_state": ["The learned potential PET-OMat, first guess at the structure, which DFT may not use (22 atoms): 12 s on 4 vCPUs (AMD EPYC).", "r²SCAN+U single point, 28 runs (spin-polarised): from 6 s (22 atoms, 36 k-points, light settings) to 47 s (22 atoms, 168 k-points) on 16 vCPUs, summing to 5.8 min.", "r²SCAN+U search for the lowest filling of the orbitals, 2 runs (22 atoms, 12 k-points, spin-polarised, light settings): 27 to 41 s each on 4 vCPUs (AMD EPYC).", "r²SCAN+U relaxation (22 atoms, 48 k-points, spin-polarised, 8 steps): 25 s on 16 vCPUs (Intel Xeon).", "r²SCAN+U single point with band energies, 2 runs (22 atoms, 168 k-points, spin-polarised): 40 s (bands at 29 k-points) and 50 s (bands at 180 k-points) on 16 vCPUs (AMD EPYC).", "Together these used 2.1 vCPU-hours."]}}